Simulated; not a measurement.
{"formula": "C22H27Cl2NPb", "space_group": "C2", "property": "electric field gradients and quadrupole couplings", "method": {"name": "r²SCAN+rVV10", "program": "dft", "known_error": "In our tests on 74 crystals, 83 quadrupole couplings of various elements lay typically 10% from the measured ones, and within 25% four times in five, though small ones can be far off."}, "notes": ["The gradients are for atoms at rest. Vzz is the tensor's principal value of largest size. A coupling is the size of eQVzz/h, for the isotope's tabulated quadrupole moment Q (Stone, IAEA, INDC(NDS)-0833, 2021). A site's number counts its element's sites in the structure's order.", "Spin–orbit coupling is left out, which can move the gradients at and beside Pb. In our tests it moved some heavy elements' by next to nothing, and Bi's in Bi₂Se₃ by over half.", "We haven't compared a gradient at Pb with measurement, so the known error doesn't cover it.", "Our tests had no ²H, and no ¹⁴N in a molecule. Where water or a CH₃, NH₃ or NH₄ group turns, a measured coupling is an average, and can be far smaller.", "The remaining notes are on the crystal's structure and ground state.", "Without spin–orbit coupling, the gap in r²SCAN+rVV10 of a halide of Tl or Pb is typically about 10% too narrow."], "caution": "Some of these results are doubtful; see the notes after them.", "structure": {"cell": {"a": 14.528, "b": 9.571, "c": 10.268, "beta": 132.03}, "sites": [["N", "2a", 0, 0.0035, 0], ["H", "2b", 0, 0.0463, 0.5], ["H", "4c", -0.0007, 0.157, 0.1469], ["H", "4c", 0.0363, 0.4642, 0.8461], ["H", "4c", 0.0427, 0.8496, 0.901], ["H", "4c", 0.1136, 0.0229, 0.2728], ["H", "4c", 0.1336, 0.1573, 0.1725], ["H", "4c", 0.1235, 0.5422, 0.1411], ["H", "4c", 0.1383, 0.8481, 0.1342], ["H", "4c", 0.1399, 0.2742, 0.8212], ["H", "4c", 0.1575, 0.4336, 0.5206], ["H", "4c", 0.1619, 0.1774, 0.5305], ["H", "4c", 0.1588, 0.9814, 0.0331], ["H", "4c", 0.1702, 0.6647, 0.9125], ["H", "4c", 0.1916, 0.9274, 0.5939], ["Pb", "2b", 0, 0.6836, 0.5], ["C", "2b", 0, 0.1595, 0.5], ["C", "2b", 0, 0.4507, 0.5], ["C", "4c", 0.0666, 0.0922, 0.1601], ["C", "4c", 0.0892, 0.3778, 0.5137], ["C", "4c", 0.0901, 0.2322, 0.5158], ["C", "4c", 0.0921, 0.9136, 0.0184], ["C", "4c", 0.1193, 0.4154, 0.9633], ["C", "4c", 0.1674, 0.7904, 0.7357], ["C", "4c", 0.1679, 0.4593, 0.1281], ["C", "4c", 0.1774, 0.3087, 0.9493], ["C", "4c", 0.2157, 0.7463, 0.9002], ["C", "4c", 0.2262, 0.8959, 0.7214], ["Cl", "4c", 0.1097, 0.6932, 0.3632]], "relaxed_in": "r²SCAN+rVV10", "starting_structure": "a measured one from the Crystallography Open Database"}, "values": {"sites": {"N": {"Vzz_1e21_V_per_m2": 0.27, "asymmetry": 0.35, "isotope": "14N", "quadrupole_coupling_size_MHz": 0.133, "highest_NQR_line_MHz": 0.111}, "H1": {"Vzz_1e21_V_per_m2": 2.91, "asymmetry": 0.06, "isotope": "2H", "quadrupole_coupling_size_MHz": 0.201, "highest_NQR_line_MHz": 0.154}, "H2": {"Vzz_1e21_V_per_m2": 2.72, "asymmetry": 0.09, "isotope": "2H", "quadrupole_coupling_size_MHz": 0.188, "highest_NQR_line_MHz": 0.145}, "H3": {"Vzz_1e21_V_per_m2": 2.77, "asymmetry": 0.05, "isotope": "2H", "quadrupole_coupling_size_MHz": 0.191, "highest_NQR_line_MHz": 0.146}, "H4": {"Vzz_1e21_V_per_m2": 2.58, "asymmetry": 0.09, "isotope": "2H", "quadrupole_coupling_size_MHz": 0.178, "highest_NQR_line_MHz": 0.138}, "H5": {"Vzz_1e21_V_per_m2": 2.72, "asymmetry": 0.08, "isotope": "2H", "quadrupole_coupling_size_MHz": 0.188, "highest_NQR_line_MHz": 0.145}, "H6": {"Vzz_1e21_V_per_m2": 2.7, "asymmetry": 0.08, "isotope": "2H", "quadrupole_coupling_size_MHz": 0.187, "highest_NQR_line_MHz": 0.144}, "H7": {"Vzz_1e21_V_per_m2": 2.8, "asymmetry": 0.05, "isotope": "2H", "quadrupole_coupling_size_MHz": 0.194, "highest_NQR_line_MHz": 0.148}, "H8": {"Vzz_1e21_V_per_m2": 2.68, "asymmetry": 0.09, "isotope": "2H", "quadrupole_coupling_size_MHz": 0.186, "highest_NQR_line_MHz": 0.143}, "H9": {"Vzz_1e21_V_per_m2": 2.83, "asymmetry": 0.05, "isotope": "2H", "quadrupole_coupling_size_MHz": 0.195, "highest_NQR_line_MHz": 0.149}, "H10": {"Vzz_1e21_V_per_m2": 2.83, "asymmetry": 0.05, "isotope": "2H", "quadrupole_coupling_size_MHz": 0.195, "highest_NQR_line_MHz": 0.149}, "H11": {"Vzz_1e21_V_per_m2": 2.8, "asymmetry": 0.05, "isotope": "2H", "quadrupole_coupling_size_MHz": 0.193, "highest_NQR_line_MHz": 0.148}, "H12": {"Vzz_1e21_V_per_m2": 2.74, "asymmetry": 0.09, "isotope": "2H", "quadrupole_coupling_size_MHz": 0.189, "highest_NQR_line_MHz": 0.146}, "H13": {"Vzz_1e21_V_per_m2": 2.82, "asymmetry": 0.06, "isotope": "2H", "quadrupole_coupling_size_MHz": 0.195, "highest_NQR_line_MHz": 0.149}, "H14": {"Vzz_1e21_V_per_m2": 2.87, "asymmetry": 0.06, "isotope": "2H", "quadrupole_coupling_size_MHz": 0.198, "highest_NQR_line_MHz": 0.152}, "Pb": {"Vzz_1e21_V_per_m2": 92.8, "asymmetry": 0.05}, "C1": {"Vzz_1e21_V_per_m2": 3.08, "asymmetry": 0.14}, "C2": {"Vzz_1e21_V_per_m2": 2.48, "asymmetry": 0.78}, "C3": {"Vzz_1e21_V_per_m2": 4.1, "asymmetry": 0.06}, "C4": {"Vzz_1e21_V_per_m2": 3.08, "asymmetry": 0.05}, "C5": {"Vzz_1e21_V_per_m2": 3.14, "asymmetry": 0.05}, "C6": {"Vzz_1e21_V_per_m2": 4.19, "asymmetry": 0.14}, "C7": {"Vzz_1e21_V_per_m2": 3.29, "asymmetry": 0.01}, "C8": {"Vzz_1e21_V_per_m2": 2.35, "asymmetry": 0.88}, "C9": {"Vzz_1e21_V_per_m2": 3.16, "asymmetry": 0.08}, "C10": {"Vzz_1e21_V_per_m2": 3.02, "asymmetry": 0.09}, "C11": {"Vzz_1e21_V_per_m2": 2.96, "asymmetry": 0.02}, "C12": {"Vzz_1e21_V_per_m2": 3.04, "asymmetry": 0.04}, "Cl": {"Vzz_1e21_V_per_m2": 8.38, "asymmetry": 0.15, "Vzz_axis": "towards a neighbouring Pb", "isotope": "35Cl", "quadrupole_coupling_size_MHz": 16.6, "highest_NQR_line_MHz": 8.31}}}, "ground_state": {"method": "r²SCAN+rVV10", "program": "dft", "energy_above_hull_meV_per_atom": 192, "magnetic_order": "none"}, "notes_on_the_results": {"notes": ["By Löwdin's projections, Cl's p orbital along the axis of Vzz holds 1.76 electrons, and the two across it 1.94 each on average. These counts move charge from anions to cations, so they compare only between sites with like neighbours, and to about 0.03 electron. In our tests an imbalance of under 0.2 electron followed the gradient poorly.", "Where the asymmetry is near 1, Vzz's sign and axis say little."]}, "run_times": {"this_property": ["r²SCAN+rVV10 single point with electric field gradients (53 atoms, 72 k-points): 25 s on 16 vCPUs (AMD EPYC).", "r²SCAN+rVV10 single point (53 atoms, 72 k-points): 32 s on 16 vCPUs (AMD EPYC).", "Together these used 15 vCPU-minutes."]}}